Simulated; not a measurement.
{"reaction": "[InCl₅(H₂O)]²⁻ + Cl⁻ ⇌ [InCl₆]³⁻ + H₂O", "what": "Binding of Cl⁻, to give In(III) with 6 × chloride, at a net charge of −3", "ligand": {"name": "chloride", "as_a_neutral_molecule": "HCl", "SMILES_without_its_movable_protons,_and_with_its_donors_numbered": "[Cl-:1]"}, "about": "An equilibrium in water at 25 °C and infinite dilution, of the sort that decides what wet etches, cleans and polishes dissolve and keep in solution. A complex here has one central atom, and is given in its lowest form found, with whatever number of bound waters that has. Ions and ligands are crossed to fill series, so many of these species would really precipitate, polymerise or react further, or form too slowly to be seen, and none of that is considered.", "series": ["Binding of Cl⁻, to give M(III) with 6 × chloride, at a net charge of −3", "Binding of L, with a charge of −1, to give In(III) with 6 × L, at a net charge of −3", "Binding of Cl⁻, to give In(III) with n × chloride, at a net charge of +3 − n"], "method": {"solvent": "There are two models of the water, both inside a continuum. The fuller one gives each solute 12 explicit outer waters, beyond any that are bound to its centre. The other has no outer waters. The continuum has no hydrogen bonds, and hydrates small or highly charged ions too weakly, so without outer waters a reaction that neutralises charge is often too favourable by many powers of ten.", "structures": "The learned potential OrbMol-v2, with a cheap continuum and corrections from DFT, searched the number of bound waters, the donors, the protons' places, the shape and the conformation. The lowest forms were then relaxed in B3LYP-D4 by PySCF, in C-PCM water with SMD's radii, with def2-SVP on H to F, def2-TZVP on heavier atoms (less the main groups' f functions), and diffuse functions on N, chalcogens and halogens. They were ranked by their free energy in ωB97M-V, the main method, less 8 kJ/mol for each bound water, which is our estimate of its gain from outer waters. The lowest was given outer waters, as were any close second and any likely form with one or two more bound waters, which may last only among outer ones. The lowest of those was then taken, by that method and the potential's vibrations, or by DFT's own where those were in doubt. It's used in every method. The model with no outer waters uses the form from which that cluster was begun, which needn't be its own lowest. Except under its clusters, a species is described below as it is with no outer waters.", "outer_waters": "The learned potential searched about 250 arrangements of the outer waters on that form, and B3LYP-D4 relaxed the whole of the likeliest cluster in which the solute keeps its protons and ligands. Its vibrations are from one-sided differences of DFT's forces, less the potential's estimate of their anharmonic error. A solute X has the chemical potential of X(H₂O)₁₂, less that of (H₂O)₁₂ at a twelfth of the liquid's concentration. One minimum so stands for the liquid's many arrangements. Bound waters may come off as it relaxes, which leaves more than 12 outer ones, and those further ones are subtracted at water's own chemical potential. The solute's conformation isn't searched again among the waters, so it may keep an inner hydrogen bond that they would really open. A free ligand, or an ion with only water's ligands, usually has the mean of two or three independent searches. Any CCSD(T) value with outer waters is ωB97M-V's, plus what CCSD(T) changes in the reaction without them, in which each proton is for this counted as H₃O⁺ less H₂O. There is none if a species has another form among the waters.", "free_energies": "All methods share the terms for nuclear motion: a rigid rotor with B3LYP-D4's unscaled harmonic vibrations, from differences of its forces, with Grimme's free-rotor entropy for modes under about 100 cm⁻¹. Small imaginary wavenumbers, which waters' nearly free turns often give, count as real. The terms include the spin's multiplicity and the symmetry number, which for a complex and its clusters is that of its donors on the nearest ideal polyhedron, halved if it's chiral and its ligand isn't. A linear complex has the whole molecule's, if that is larger. Other forms, conformers and orbital degeneracy aren't counted. Solutes are at 1 mol/L, and water is the pure liquid.", "energies": "Final energies are single points by PySCF, in the def2-TZVPD basis with density fitting, in SMD's continuum of water at 25 °C, with SMD18's radii for Br and I and at least 2 Å for each metal. Elements past Kr have def2's scalar-relativistic core potentials, and there is no other relativity, no spin–orbit coupling and no counterpoise correction. The second continuum is C-PCM, with 1.2 times the van der Waals radii (1.32 Å for H, and at least 2.4 Å for metals) and no surface tensions. The values in a vacuum are on the same structures. There most ions with two or more negative charges don't bind their last electrons, which only the basis holds in.", "water": "With outer waters, a water molecule's chemical potential is the step from (H₂O)₁₂ to (H₂O)₁₃, by the means of about 16 searches of each. Without them, it's that of one molecule in the continuum, at 55.34 mol/L.", "properties": "Charges, spins and Wiberg's bond orders are of ωB97M-V's orbitals in SMD, in intrinsic atomic orbitals that are built on the free atoms' Hartree–Fock orbitals. The frontier levels are that calculation's too, where the lowest empty one is often a diffuse state, and the dipole is about the centre of mass.", "tests": "Of 464 species that were searched again with twice the starts, 13 came out over 14 kJ/mol lower with outer waters, which is 2.5 powers of ten in a constant, and 13 as much higher. The largest fall was 25 kJ/mol. Of 925 searches of outer waters on ions that had several, 1 ended over 25 kJ/mol above their middle one, or the lower of two. Such a stray is left out, but wouldn't be noticed in a complex with a ligand, which nearly always has only one. In 189 reactions with no outer waters, ωB97M-V/def2-QZVPPD was 2.9 kJ/mol from the main method on average (4.2% of their free energies' mean size). In 189 reactions with no outer waters, ωB97M-V by Psi4 was 0.9 kJ/mol from the main method on average (1.3% of their free energies' mean size).", "runs": "The runs below include those on rival forms, whose warnings needn't apply to the forms that are used."}, "results": [{"model": "with 12 outer waters", "equation": "[InCl₅(H₂O)]²⁻ + Cl⁻ ⇌ [InCl₆]³⁻ + H₂O", "known_error": "Against 553 binding constants that were measured, or follow from measured constants, ωB97M-V's values with 12 outer waters were 2.5 powers of ten off on average (50% of their mean size), with a mean error of +1.8. The other methods' average misses were: PBE0-D3(BJ) 3.3, r²SCAN-D4 2.9, CCSD(T) 2.5 (on 131). Between like-charged cases that differ only in the ion or the ligand, the 2741 changes were off by 67% of their measured mean size, and 92% of the 1754 of a power of ten or more had the right sign. Within one oxidation state, the 2708 changes were off by 67% of their measured mean size, and 92% of the 1736 of a power of ten or more had the right sign. The check of ωB97M-V, whose marks were 2 powers of ten, 50% and 85%, was missed. For the 270 with a ligand that we class, like this one, as binding by one donor, the mean error was +0.3, with a standard deviation of 1.9. For the 17 with this ion, the mean error was +0.4, with a standard deviation of 2.4. For the 39 with this ligand, the mean error was −1.0, with a standard deviation of 2.0. Too few have this case's charges to give an error for those.", "scatter": "Independent searches of one solute's outer waters scatter by about 6 kJ/mol, which here is a standard deviation of about 1.5 in the value.", "log₁₀ K of binding": {"ωB97M-V": -3.9, "PBE0-D3(BJ)": -4.8, "r²SCAN-D4": -5.6}, "agreement": "The 3 methods agree in sign, and span 1.7, or 44% of ωB97M-V's value. They share the structures and the model of the water, whose errors aren't in that spread."}, {"model": "with no outer waters", "equation": "[InCl₅(H₂O)]²⁻ + Cl⁻ ⇌ [InCl₆]³⁻ + H₂O", "known_error": "Against 553 binding constants that were measured, or follow from measured constants, ωB97M-V's values with no outer waters were 9.3 powers of ten off on average (185% of their mean size), with a mean error of +9.3. The other methods' average misses were: PBE0-D3(BJ) 10.0, r²SCAN-D4 10.1, LC-ωPBE-D3(BJ) 10.4, CCSD(T) 9.1 (on 188). Between like-charged cases that differ only in the ion or the ligand, the 2741 changes were off by 121% of their measured mean size, and 93% of the 1754 of a power of ten or more had the right sign. Within one oxidation state, the 2708 changes were off by 120% of their measured mean size, and 93% of the 1736 of a power of ten or more had the right sign. The check of ωB97M-V, whose marks were 2 powers of ten, 50% and 85%, was missed. For the 270 with a ligand that we class, like this one, as binding by one donor, the mean error was +6.9, with a standard deviation of 5.1. For the 17 with this ion, the mean error was +11.2, with a standard deviation of 5.1. For the 39 with this ligand, the mean error was +8.3, with a standard deviation of 4.2. Too few have this case's charges to give an error for those.", "log₁₀ K of binding": {"ωB97M-V": -1.2, "PBE0-D3(BJ)": -1.2, "r²SCAN-D4": -1.3, "LC-ωPBE-D3(BJ)": -1.5}, "agreement": "The 4 methods agree in sign, and span 0.3, or 25% of ωB97M-V's value. They share the structures and the model of the water, whose errors aren't in that spread.", "in_another_continuum": {"ωB97M-V in C-PCM": -0.2}}], "free_energy's_parts_kJ_per_mol": {"ωB97M-V energy in a vacuum": 522.2, "ωB97M-V SMD solvation": -515.9, "B3LYP-D4 nuclear motion, with spin and symmetry": 0.4, "total with no outer waters": 6.8, "ωB97M-V change to the model with outer waters": 15.7, "total with 12 outer waters": 22.5}, "second_search": {"about": "The species were searched again, with twice the starts and other random numbers, and their outer waters once more. The record's other values are the first search's.", "equation": "[InCl₅(H₂O)]²⁻ + Cl⁻ ⇌ [InCl₆]³⁻ + H₂O", "ωB97M-V's log₁₀ K of binding": {"with 12 outer waters": -4.7, "with no outer waters": -1.2}, "ωB97M-V_free_energy_above_the_first_search's_form_with_no_outer_waters_kJ_per_mol": {"[InCl₅(H₂O)]²⁻": -0.3, "Cl⁻": 0.0, "[InCl₆]³⁻": -0.1}}, "species": [{"species": "[InCl₅(H₂O)]²⁻", "spin": "singlet", "coordination_number": 6, "shape": "octahedral", "opposite_each_other": ["Cl and Cl", "Cl and Cl", "Cl and H₂O"], "bonds_to_the_centre": [{"donor": "Cl", "B3LYP-D4_lengths_Å": [2.514, 2.537, 2.539, 2.558, 2.559], "ωB97M-V_bond_orders": [0.57, 0.54, 0.54, 0.53, 0.52]}, {"donor": "H₂O", "B3LYP-D4_lengths_Å": [2.453], "ωB97M-V_bond_orders": [0.18]}], "ωB97M-V_charges_e": {"In": 1.0, "Cl, on average": -0.62, "H₂O": 0.1}, "most_positive_proton": {"on": "O", "ωB97M-V_charge_e": 0.419, "B3LYP-D4_bond_length_Å": 0.973}, "ωB97M-V_levels_eV": {"highest filled": -9.275, "lowest empty": 0.278}, "ωB97M-V_dipole_D": 6.62, "ωB97M-V_SMD_solvation_energy_kJ_per_mol": -701.1, "B3LYP-D4_zero_point_energy_kJ_per_mol": 75.1, "symmetry_number": 4, "searched": {"relaxations by the learned potential": 352, "constitutions ranked by DFT": 6, "forms that DFT began to relax": 6}, "other_forms": [{"form": "[InCl₅]²⁻", "spin": "singlet", "shape": "trigonal bipyramidal", "donors": {"Cl": 5}, "free_energy_above_it_with_no_outer_waters_kJ_per_mol": {"ωB97M-V": -6.1, "PBE0-D3(BJ)": -12.5, "r²SCAN-D4": -5.2, "LC-ωPBE-D3(BJ)": -11.4}}], "forms_compared_with_outer_waters": {"about": "Each is from its own search, and as DFT left it. Their free energies are by ωB97M-V and the learned potential's vibrations, and are unsure by about 10 kJ/mol. ", "forms": [{"form": "[InCl₅(H₂O)]²⁻", "spin": "singlet", "shape": "octahedral", "donors": {"Cl": 5, "H₂O": 1}, "free_energy_kJ_per_mol": 0}, {"form": "[InCl₅]²⁻", "spin": "singlet", "shape": "trigonal bipyramidal", "donors": {"Cl": 5}, "free_energy_kJ_per_mol": 14}]}, "its_clusters_with_outer_waters": [{"hydrogen_bonds_given_to_the_outer_waters": 2, "hydrogen_bonds_taken_from_them": 9, "ωB97M-V_charge_on_them_e": -0.24, "B3LYP-D4_bonds_to_the_centre_Å": {"Cl": [2.528, 2.535, 2.54, 2.58, 2.617], "H₂O": [2.318]}, "ωB97M-V_chemical_potential_less_that_with_no_outer_waters_kJ_per_mol": -1.6}]}, {"species": "Cl⁻", "spin": "singlet", "ωB97M-V_most_negative_donor's_charge_e": -1.0, "ωB97M-V_levels_eV": {"highest filled": -8.9, "lowest empty": 2.17}, "ωB97M-V_dipole_D": 0.0, "ωB97M-V_SMD_solvation_energy_kJ_per_mol": -269.7, "B3LYP-D4_zero_point_energy_kJ_per_mol": 0.0, "symmetry_number": 1, "its_clusters_with_outer_waters": [{"hydrogen_bonds_given_to_the_outer_waters": 0, "hydrogen_bonds_taken_from_them": 4, "ωB97M-V_charge_on_them_e": -0.25, "ωB97M-V_chemical_potential_less_that_with_no_outer_waters_kJ_per_mol": -32.2}, {"hydrogen_bonds_given_to_the_outer_waters": 0, "hydrogen_bonds_taken_from_them": 4, "ωB97M-V_charge_on_them_e": -0.27, "ωB97M-V_chemical_potential_less_that_with_no_outer_waters_kJ_per_mol": -30.5}, {"hydrogen_bonds_given_to_the_outer_waters": 0, "hydrogen_bonds_taken_from_them": 4, "ωB97M-V_charge_on_them_e": -0.26, "ωB97M-V_chemical_potential_less_that_with_no_outer_waters_kJ_per_mol": -31.9}]}, {"species": "[InCl₆]³⁻", "spin": "singlet", "coordination_number": 6, "shape": "octahedral", "bonds_to_the_centre": [{"donor": "Cl", "B3LYP-D4_lengths_Å": [2.591, 2.592, 2.594, 2.594, 2.598, 2.598], "ωB97M-V_bond_orders": [0.5, 0.5, 0.5, 0.49, 0.49, 0.49]}], "ωB97M-V_charges_e": {"In": 0.93, "Cl, on average": -0.65}, "ωB97M-V_levels_eV": {"highest filled": -9.025, "lowest empty": 0.366}, "ωB97M-V_dipole_D": 0.01, "ωB97M-V_SMD_solvation_energy_kJ_per_mol": -1455.9, "B3LYP-D4_zero_point_energy_kJ_per_mol": 12.6, "B3LYP-D4_symmetric_stretch_of_the_bonds_to_the_centre_cm⁻¹": 233, "symmetry_number": 24, "searched": {"relaxations by the learned potential": 352, "constitutions ranked by DFT": 3, "forms that DFT began to relax": 1}, "B3LYP-D4_harmonic_wavenumbers_cm⁻¹": "70 76 81 116 120 122 126 129 130 147 148 204 205 208 233", "B3LYP-D4_atoms_Å": "In 0.000 0.000 0.000; Cl 1.709 1.604 1.105; Cl -1.709 -1.604 -1.105; Cl -1.948 1.378 1.018; Cl 0.043 -1.504 2.118; Cl 1.948 -1.378 -1.018; Cl -0.042 1.505 -2.117", "its_clusters_with_outer_waters": [{"hydrogen_bonds_given_to_the_outer_waters": 0, "hydrogen_bonds_taken_from_them": 12, "ωB97M-V_charge_on_them_e": -0.58, "B3LYP-D4_bonds_to_the_centre_Å": {"Cl": [2.559, 2.572, 2.579, 2.58, 2.588, 2.619]}, "ωB97M-V_chemical_potential_less_that_with_no_outer_waters_kJ_per_mol": -26.5}], "the_first_cluster's_B3LYP-D4_atoms_Å": "In 0.000 0.000 0.000; Cl 2.448 0.676 0.311; Cl -2.531 -0.609 -0.288; Cl -0.681 1.954 1.540; Cl 0.167 -1.596 2.019; Cl 0.747 -1.925 -1.535; Cl -0.255 1.486 -2.104; O -2.513 3.367 -0.739; H -1.971 2.858 -1.372; H -2.120 3.098 0.113; O -1.283 0.412 6.162; H -1.618 -0.049 6.945; H -1.659 -0.090 5.396; O 3.886 4.477 -2.609; H 3.169 4.150 -2.016; H 3.898 5.436 -2.474; O -3.591 0.901 2.362; H -3.601 0.370 1.542; H -2.769 1.420 2.250; O 0.941 5.502 0.776; H 1.452 6.289 0.535; H 1.276 4.798 0.173; O -2.305 -3.506 1.122; H -1.467 -3.195 1.516; H -2.652 -2.681 0.727; O -0.930 -2.009 -4.323; H -0.329 -1.806 -3.580; H -1.796 -2.141 -3.870; O -0.631 -4.848 -4.211; H -0.675 -3.877 -4.354; H -0.914 -4.948 -3.286; O -1.365 -4.327 -1.374; H -1.735 -4.209 -0.468; H -0.666 -3.640 -1.413; O -3.143 -2.643 -2.751; H -2.607 -3.346 -2.315; H -3.098 -1.913 -2.104; O 1.888 3.522 -0.934; H 1.148 3.122 -1.437; H 2.222 2.753 -0.422; O -2.299 -0.953 3.997; H -2.837 -0.316 3.470; H -1.540 -1.151 3.411"}], "run_times": ["a search by a learned potential (OrbMol-v2, with a cheap continuum), with single points by B3LYP-D4 in C-PCM water in PySCF, 3 runs (3 to 7 atoms): 18 to 91 s each on 8 vCPUs (AMD EPYC).", "relaxation of the likeliest forms by B3LYP-D4 in C-PCM water, in PySCF, 5 runs (6 to 9 atoms): 35 to 189 s each on 8 vCPUs (Intel Xeon).", "a search by a learned potential (OrbMol-v2, with a cheap continuum), with single points and forces by B3LYP-D4 in C-PCM water in PySCF, 2 runs (10 to 12 atoms): 91 to 176 s each on 8 vCPUs (AMD EPYC).", "relaxation of the likeliest forms by B3LYP-D4 in C-PCM water, in PySCF (3 atoms): 17 s on 4 vCPUs (AMD EPYC).", "vibrations by B3LYP-D4 in C-PCM water, in PySCF, 3 runs (3 to 6 atoms): 5 to 106 s each on 4 vCPUs (AMD EPYC).", "def2-TZVPD single points in PySCF, in four functionals in SMD water, and in ωB97M-V also in C-PCM and a vacuum, 10 runs (1 to 9 atoms): 9 to 198 s each on 4 vCPUs (AMD EPYC).", "vibrations by B3LYP-D4 in C-PCM water, in PySCF, 4 runs (7 to 9 atoms): 65 to 134 s each on 16 vCPUs (AMD EPYC, Intel Xeon).", "a search for forms with more bound waters by a learned potential (OrbMol-v2, with a cheap continuum), with single points by B3LYP-D4 in C-PCM water in PySCF, 4 runs (10 to 12 atoms): 25 to 36 s each on 8 vCPUs (AMD EPYC, Intel Xeon).", "a search of outer waters by a learned potential (OrbMol-v2, with a cheap continuum), 10 runs (37 to 45 atoms): 320 to 631 s each on 32 vCPUs (AMD EPYC, Intel Xeon).", "relaxation with outer waters by B3LYP-D4 in C-PCM water, in PySCF, 10 runs (37 to 45 atoms): 214 to 1,305 s each on 16 vCPUs (AMD EPYC, Intel Xeon).", "def2-TZVPD single points in PySCF, in three functionals in SMD water, 6 runs (42 to 45 atoms): 646 to 963 s each on 16 vCPUs (AMD EPYC).", "vibrations with outer waters by B3LYP-D4 in C-PCM water, in PySCF, 12 runs (37 to 45 atoms): 642 to 2,075 s each on 32 vCPUs (AMD EPYC, Intel Xeon).", "single point by B3LYP-D4 in C-PCM water, in PySCF (1 atoms): 11 s on 4 vCPUs (AMD EPYC).", "def2-TZVPD single points in PySCF, in three functionals in SMD water, 4 runs (37 atoms): 501 to 639 s each on 8 vCPUs (AMD EPYC, Intel Xeon).", "a search by a learned potential (OrbMol-v2, with a cheap continuum), with single points by B3LYP-D4 in C-PCM water in PySCF, 2 runs (7 to 9 atoms): 77 to 78 s each on 16 vCPUs (AMD EPYC).", "a search by a learned potential (OrbMol-v2, with a cheap continuum), with single points and forces by B3LYP-D4 in C-PCM water in PySCF, 2 runs (10 to 12 atoms): 88 to 121 s each on 16 vCPUs (AMD EPYC)."]}